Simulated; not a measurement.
{"formula": "ZrSeS", "space_group": "Pmn2_1", "property": "band gap", "method": {"name": "HSE06, without phonons or spin–orbit coupling, but for the values that name the coupling", "program": "dft", "known_error": "In our tests on 150 semiconductors to which it gave 1 to 4 eV, HSE06 missed the measured gap by 0.3 eV on average, and was up to about 1 eV too narrow in ionic ones."}, "notes": ["In our tests on 16 gaps under 4 eV, HSE06 with the coupling was 0.2 eV narrower than measured on average, and it can be 1 eV narrower in an ionic crystal.", "Coordinates of k are in the reciprocal axes of the conventional cell."], "caution": "The crystal's structure or ground state is in some doubt; see the notes after the results.", "values": {"band_gap_eV": 1.22, "gap_type": "indirect", "valence_top_at": "Γ", "conduction_bottom_at": "zone-boundary point k = (0.5, 0.5, 0)", "least_direct_gap_eV": 1.28, "least_direct_gap_at": "Γ", "band_gap_with_spin_orbit_eV": 1.13}, "measured": ["Measured on ZrSSe (P-3m1): band gap 1.46 eV (single crystal, n-type, approximate).", "Measured on ZrSSe (alloy, P-3m1): band gap 1.32 eV (optical absorption)."], "structure": {"cell": {"a": 3.731, "b": 6.462, "c": 12.319}, "sites": [["Zr", "2a", 0, 0.0925, -0.0004], ["Zr", "2a", 0, 0.4077, 0.5], ["Se", "2a", 0, 0.0733, 0.3699], ["Se", "2a", 0, 0.7414, 0.6301], ["S", "2a", 0, 0.4247, 0.8857], ["S", "2a", 0, 0.7596, 0.114]], "relaxed_in": "r²SCAN+rVV10", "starting_structure": "a calculated one from the Open Quantum Materials Database"}, "ground_state": {"method": "r²SCAN+rVV10", "program": "dft", "energy_above_hull_meV_per_atom": 10, "band_gap_eV": 0.82, "magnetic_order": "none"}, "notes_on_the_results": {"notes": ["The gap with spin–orbit coupling is HSE06's, less the 0.09 eV that the coupling takes from the gap in r²SCAN on this structure.", "The remaining notes are on the crystal's structure and ground state.", "The crystal's relaxation moved far from the starting structure.", "Another structure of this formula, one from the Materials Project in space group P3m1, lies 9 meV per atom below the crystal."]}, "run_times": {"this_property": ["HSE06 single point (12 atoms, 64 k-points): 24 s on 16 vCPUs (AMD EPYC).", "r²SCAN single point, 2 runs (12 atoms): 11 s (30 k-points) and 23 s (150 k-points) on 4 vCPUs (AMD EPYC).", "r²SCAN single point with band energies (12 atoms, 80 k-points, bands at 98 k-points): 15 s on 16 vCPUs (AMD EPYC).", "r²SCAN single point with band energies (12 atoms, 80 k-points, bands at 9 k-points): 19 s on 4 vCPUs (AMD EPYC).", "r²SCAN+SOC single point with band energies (12 atoms, 60 k-points, with a search for the band edges over many further k-points): 61 s on 16 vCPUs (AMD EPYC).", "Together these used 30 vCPU-minutes.", "Of these, the runs added for a study of the band edges with spin–orbit coupling (methods run: r²SCAN, r²SCAN+SOC) used 24 vCPU-minutes.", "A calculation may also rest on runs that weren't added for it."]}}